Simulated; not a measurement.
{"formula": "SrAgP2O7", "space_group": "P2_1/c", "property": "band gap and magnetic moments under pressure", "method": {"name": "r²SCAN, from cells of slightly less and more volume with the shape and atoms relaxed, at 0 K", "program": "dft", "known_error": "In our tests of r²SCAN on nine mostly stiff crystals without moments, the gap's dE/d ln V was on average 1.0 eV from the measured one and its dE/dP 7 meV per GPa, though a soft crystal's error per GPa can be many times that, and those tests say nothing of a magnet's slopes."}, "notes": ["The remaining notes are on the crystal's structure and ground state.", "r²SCAN can choose the wrong magnetic order, or give one to a crystal that really has none."], "caution": "Some of these results are doubtful; see the notes after them.", "structure": {"cell": {"a": 5.534, "b": 8.405, "c": 13.769, "beta": 113.57}, "sites": [["Ag", "4e", 0.1778, 0.1435, 0.3935], ["Sr", "4e", 0.4916, 0.6613, 0.7761], ["P", "4e", 0.0903, 0.5397, 0.3391], ["P", "4e", 0.1778, 0.7008, 0.9851], ["O", "4e", 0.0068, 0.1297, 0.8492], ["O", "4e", 0.1127, 0.1643, 0.5387], ["O", "4e", 0.1642, 0.1288, 0.2297], ["O", "4e", 0.1933, 0.6147, 0.4559], ["O", "4e", 0.265, 0.6084, 0.9079], ["O", "4e", 0.3065, 0.5558, 0.2992], ["O", "4e", 0.3615, 0.6832, 0.0993]], "relaxed_in": "r²SCAN", "starting_structure": "a guess, made by putting other elements into another crystal's structure, and relaxing or resizing it with learned potentials"}, "values": {"gap_slope_with_pressure_meV_per_GPa": 6.5, "gap_slope_with_log_volume_eV": -0.4, "least_direct_gap_slope_with_log_volume_eV": -0.46, "log_moment_slope_with_log_volume": -0.01, "hydrostatic_bulk_modulus_GPa": 61.5}, "ground_state": {"method": "r²SCAN", "program": "dft", "energy_above_hull_meV_per_atom": 0, "band_gap_eV": 0.95, "magnetic_order": "antiferromagnetic"}, "notes_on_the_results": {"notes": ["With 2% less and more volume (steps of 0.02 in ln V), and the shape and atoms relaxed, in the same magnetic order, the pressure changes by +1.28 and −1.18 GPa, which is a bulk modulus of 61.5 GPa. Each 1% of volume changes a by 0.25%, b by 0.33% and c by 0.32%, and the angles too.", "The r²SCAN gap changes by +8 meV when squeezed and by −9 meV when stretched, so dE/d ln V is −0.40 eV and dE/dP is 6.5 meV per GPa.", "The least direct gap changes by +8 meV when squeezed and by −10 meV when stretched, so its dE/d ln V is −0.46 eV and its dE/dP is 7.4 meV per GPa.", "The integral of the spin density's size, which is 0.10 μB per atom, changes by +0.02% when squeezed and by −0.03% when stretched, so d ln m/d ln V is −0.01.", "A slope of under 1 eV in the volume is within the method's error, so even its sign is unsure.", "The remaining notes are on the crystal's structure and ground state.", "Without a U, the gap in r²SCAN of a compound with moments on an open d shell can be several times too narrow."]}, "run_times": {"this_property": ["r²SCAN relaxation in a fixed cell, 7 runs (44 atoms, 72 k-points, spin-polarised): from 89 s (4 steps) to 4.8 min (7 steps) on 16 vCPUs, summing to 24 min.", "r²SCAN single point with band energies, 3 runs (44 atoms, 72 k-points, bands at 44 k-points, spin-polarised): 91 s to 2.3 min each on 16 vCPUs (Intel Xeon), summing to 5.4 min.", "Together these used 7.7 vCPU-hours."]}}